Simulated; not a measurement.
{"formula": "Hf3Ti", "space_group": "Pmm2", "property": "relaxed structure and formation energy", "method": {"name": "r²SCAN", "program": "dft", "known_error": "On alloys and other crystals with few anions or none in our tests, it missed measured formation enthalpies by 0.05 eV per atom and volumes by 1.5% on average. Its competing phases and elements may have used any of our builds. Put on one zero, their energies agreed within 0.13 meV per atom in nine of ten, but about one magnetic run in fifty ended in another state."}, "notes": ["A learned potential took the relaxation's first steps, and DFT finished it. No distortion of lower symmetry was looked for, except any that an order of spins or orbitals brings, so the crystal may be unstable against one.", "The values with spin–orbit coupling rest on a further run, with no atom moved. All the others leave it out.", "The hull is built from a list of measured and predicted phases of these elements, in the same method. Most of those were relaxed by a learned potential and then loosely by DFT, which in a few left the potential's cell as it was.", "In our tests the cohesive energies of 22 transition metals missed by 0.4 eV per atom on average, and a compound carries its elements' errors in proportion.", "The states at the Fermi level are averaged over about 0.1 eV.", "A label such as Hf1 counts that element's sites, in the structure's order.", "The formation energy is relative to hcp Hf and ω-Ti (lower in r²SCAN than its usual form)."], "values": {"formation_energy_eV_per_atom": 0.037, "energy_above_hull_meV_per_atom": 43, "cohesive_energy_eV_per_atom": 5.91, "band_gap_eV": 0.0, "states_at_fermi_level_per_eV_per_atom": 0.69, "unenhanced_sommerfeld_coefficient_mJ_per_K2_per_mol_of_atoms": 1.63, "density_g_per_cm3": 11.45, "volume_Å3_per_atom": 21.16, "magnetic_order": "none", "formation_energy_with_spin_orbit_eV_per_atom": 0.034, "band_gap_with_spin_orbit_eV": 0.0, "states_at_fermi_level_with_spin_orbit_per_eV_per_atom": 0.71, "dimensions_of_bonding": 3, "is_polar": true, "nearest_neighbours_Å": {"Hf–Ti": 3.05, "Hf–Hf": 3.07}, "neighbours": {"Hf1": "4 Ti at 3.06 Å and 8 Hf (4 at 3.09, 2 at 3.15 and 2 at 3.19 Å) [anticuboctahedron]", "Hf2": "8 Hf (4 at 3.07, 2 at 3.09 and 2 at 3.15 Å) and 4 Ti (2 at 3.12 and 2 at 3.16 Å) [anticuboctahedron]", "Hf3": "2 Ti at 3.05 Å and 10 Hf at 3.07 to 3.19 Å [anticuboctahedron]", "Ti": "10 Hf at 3.05 to 3.16 Å and 2 Ti at 3.15 Å [anticuboctahedron]"}, "lowest_mixture_of_other_formulas": [{"formula": "Hf", "share_of_atoms": 0.625}, {"formula": "HfTi2", "space_group": "P6/mmm", "share_of_atoms": 0.375, "formation_energy_eV_per_atom": -0.017, "structure_is_from": "OQMD"}], "energy_above_that_mixture_meV_per_atom": 43}, "structure": {"cell": {"a": 3.15, "b": 4.944, "c": 5.433}, "sites": [["Hf", "1a", 0, 0, 0], ["Hf", "1b", 0, 0.5, 0.3417], ["Hf", "1c", 0.5, 0, 0.5102], ["Ti", "1d", 0.5, 0.5, 0.8376]], "relaxed_in": "r²SCAN", "before_relaxation": {"source": "a calculated one from the Alexandria database", "space_group": "Pmm2", "cell": {"a": 3.151, "b": 4.949, "c": 5.435}, "sites": [["Hf", "1a", 0, 0, 0], ["Hf", "1b", 0, 0.5, 0.3408], ["Hf", "1c", 0.5, 0, 0.5102], ["Ti", "1d", 0.5, 0.5, 0.8371]]}}, "notes_on_the_results": {"notes": ["Another structure of this formula, one from OQMD in space group P6_3/mmc, lies 11 meV per atom below the crystal. That structure has a formation energy of 0.026 eV per atom and 21.1 Å³ per atom, and is listed with 8 atoms in its primitive cell. On its own mesh of k-points, that structure's gap is zero in r²SCAN.", "No lower state came from starting with parallel or opposed spins."]}, "run_times": {"relaxation_and_ground_state": ["The learned potential PET-MAD, first guess at the structure, which DFT may not use (4 atoms): 6 s on 4 vCPUs (AMD EPYC).", "r²SCAN single point, 11 runs: from 8 s (4 atoms, 384 k-points, light settings) to 46 s (8 atoms, 192 k-points, spin-polarised, light settings) on 4 vCPUs (Intel Xeon), summing to 4.3 min.", "r²SCAN relaxation (4 atoms, 450 k-points, 5 steps): 25 s on 4 vCPUs (Intel Xeon).", "r²SCAN relaxation (4 atoms, 2,430 k-points, 4 steps): 25 s on 16 vCPUs (Intel Xeon).", "r²SCAN single point with band energies (4 atoms, 540 k-points, bands at 426 k-points): 24 s on 4 vCPUs (Intel Xeon).", "r²SCAN single point with density of states (4 atoms, 1,728 k-points): 32 s on 4 vCPUs (Intel Xeon).", "r²SCAN+SOC single point with density of states (4 atoms, 1,728 k-points): 50 s on 16 vCPUs (Intel Xeon).", "Together these used 43 vCPU-minutes."]}}